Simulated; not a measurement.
{"formula": "BiCu(PO4)2", "space_group": "P2_1/m", "property": "magnetic ground state among collinear orders", "method": {"name": "r²SCAN", "program": "dft", "known_error": "On insulators without a U in our tests, it told rightly whether a magnet has a net moment or is an antiferromagnet in 124 of 135, missed measured ordered moments by 0.4 μB on average, and gave an order to 9 of 22 that really have none. Its competing phases and elements may have used any of our builds. Put on one zero, their energies agreed within 0.13 meV per atom in nine of ten, but about one magnetic run in fifty ended in another state."}, "notes": ["The moments are spins alone, and a site's is that within a sphere whose radius is about 0.4 of its atom's shortest bond.", "A label such as O1 counts that element's sites, in the structure's order.", "The values with spin–orbit coupling rest on a further run, with no atom moved and the spins started along c. All the others leave it out.", "r²SCAN binds monovalent Cu in oxides too weakly against divalent Cu and the metal, by about 0.1 eV for each Cu atom in our test against measurement. So it makes Cu₂O unstable against CuO and Cu, though the real one is stable."], "caution": "Some of these results are doubtful; see the notes after them.", "structure": {"cell": {"a": 4.942, "b": 6.312, "c": 9.991, "beta": 96.9}, "sites": [["Bi", "2e", 0.0947, 0.25, 0.3006], ["Cu", "2e", 0.3467, 0.25, 0.7996], ["P", "2e", 0.5982, 0.25, 0.0962], ["P", "2e", 0.829, 0.25, 0.5947], ["O", "2e", 0.1383, 0.25, 0.6278], ["O", "2e", 0.2967, 0.25, 0.1173], ["O", "2e", 0.6201, 0.25, 0.9463], ["O", "2e", 0.7624, 0.25, 0.4407], ["O", "4f", 0.3063, 0.56, 0.3415], ["O", "4f", 0.2413, 0.5597, 0.8303]], "relaxed_in": "r²SCAN", "starting_structure": "a calculated one from the Materials Project"}, "values": {"magnetic_order": "antiferromagnetic", "kind_of_order_is_decided_in_this_method": true, "net_moment_μB_per_formula_unit": 0.0, "site_moments_μB": {"Bi": [0.05, -0.05], "Cu": [0.7, -0.7], "O1": [0.05, -0.05], "O2": [0.05, -0.05], "O3": [0.03, -0.03], "O4": [0.06, -0.06], "O5": [0.08, -0.08, 0.03, -0.03], "O6": [0.06, -0.06, 0.02, -0.02]}, "with_spin_orbit": {"sizes_of_spin_moments_μB": {"Cu": 0.7}}, "without_it_on_the_same_k_points": {"sizes_of_spin_moments_μB": {"Cu": 0.7}}, "list_of_orders": [{"order": "the ground state's order (spins opposed in all of the Cu–Cu pairs at 4.94 Å, half at 5.18 Å and half at 7.08 Å)", "energy_meV_per_magnetic_atom": -14.8}, {"order": "spins opposed in none of the Cu–Cu pairs at 4.94 Å, half at 5.18 Å and half at 7.08 Å", "energy_meV_per_magnetic_atom": -11.0}, {"order": "spins opposed in none of the Cu–Cu pairs at 4.94 Å, all at 5.18 Å and none at 7.08 Å", "energy_meV_per_magnetic_atom": -7.4}, {"order": "spins opposed in all of the Cu–Cu pairs at 4.94 Å, all at 5.18 Å and all at 7.08 Å", "energy_meV_per_magnetic_atom": -7.0}, {"order": "parallel spins", "energy_meV_per_magnetic_atom": 0}]}, "ground_state": {"method": "r²SCAN", "program": "dft", "energy_above_hull_meV_per_atom": 109}, "notes_on_the_results": {"notes": ["By their coarse meshes of k-points, the list's energies can be several meV off.", "Spins are opposed in all of the Cu–Cu pairs at 4.94 Å and in half at 5.18 Å. The spins form (112) layers 1.1 to 1.8 Å apart, two up and two down.", "This is the lowest state found from 16 collinear starts. The list's distances and energies, per Cu, are from rougher runs with fewer k-points, on the structure relaxed from parallel spins. With the two compared states relaxed and with the full k-points, this state lies 13.2 meV per Cu below parallel spins. The list leaves out further states, from −6.2 up.", "In its magnetic order, a distortion strains the crystal by up to 0.2% and shifts atoms by up to 0.05 Å, which is averaged out in the structure that is given. Before that averaging, Cu has 6 O (4 at 1.87 to 2.06 and 2 at 2.60 to 2.68 Å).", "The ground state's band edges weren't searched for again with spin–orbit coupling, so its gap with that may be too wide.", "Without a U, the gap in r²SCAN of a compound with moments on an open d shell can be several times too narrow."]}}